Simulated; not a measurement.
{"formula": "V4Si4O13", "space_group": "P-1", "property": "electric field gradients and quadrupole couplings", "method": {"name": "r²SCAN+U (U = 1 eV on V)", "program": "dft", "known_error": "In our tests on 74 crystals, none a known magnet or with a U, 83 quadrupole couplings lay typically 10% from the measured ones, but small ones can be far off, and in four salts with nearly degenerate d orbitals Fe's Mössbauer splittings were mostly 1.6 to 3 times too large."}, "notes": ["The gradients are for atoms at rest. Vzz is the tensor's principal value of largest size. A coupling is the size of eQVzz/h, for the isotope's tabulated quadrupole moment Q (Stone, IAEA, INDC(NDS)-0833, 2021). A site's number counts its element's sites in the structure's order.", "The gradients are those of the magnetic state, whose order, uneven filling of the orbitals or slight distortion can give a site a gradient or an asymmetry that the structure's symmetry forbids. Where it makes a site's atoms differ, the largest is given. An NQR line leaves out the hyperfine field of that order, which would split it.", "The remaining notes are on the crystal's structure and ground state.", "In our tests on oxides, the gap in r²SCAN with a U missed measured ones by 0.5 eV on average, and was about as often too wide as too narrow.", "r²SCAN+U can choose the wrong magnetic order, or give one to a crystal that really has none."], "caution": "Some of these results are doubtful; see the notes after them.", "structure": {"cell": {"a": 6.806, "b": 7.714, "c": 9.962, "alpha": 68.47, "beta": 80.29, "gamma": 77.39}, "sites": [["V", "2i", 0.0787, 0.1952, 0.4881], ["V", "2i", 0.0703, 0.5506, 0.1263], ["V", "2i", 0.4183, 0.8035, 0.5105], ["V", "2i", 0.4188, 0.4589, 0.8799], ["Si", "2i", 0.118, 0.8534, 0.7899], ["Si", "2i", 0.2319, 0.8403, 0.2217], ["Si", "2i", 0.2321, 0.4186, 0.6682], ["Si", "2i", 0.432, 0.149, 0.2074], ["O", "2i", 0.001, 0.534, 0.6516], ["O", "2i", 0.021, 0.9745, 0.1687], ["O", "2i", 0.0746, 0.643, 0.8942], ["O", "2i", 0.1262, 0.8947, 0.6162], ["O", "2i", 0.206, 0.317, 0.8476], ["O", "2i", 0.2167, 0.7634, 0.3969], ["O", "2i", 0.2816, 0.6857, 0.1426], ["O", "2i", 0.3054, 0.2717, 0.5796], ["O", "2i", 0.3334, 0.8496, 0.8313], ["O", "2i", 0.3383, 0.364, 0.1108], ["O", "2i", 0.3795, 0.1011, 0.3829], ["O", "2i", 0.3948, -0.0172, 0.1598], ["O", "2i", 0.3994, 0.5531, 0.6537]], "relaxed_in": "r²SCAN+U (U = 1 eV on V)", "starting_structure": "a calculated one from the Materials Project"}, "values": {"sites": {"V1": {"Vzz_1e21_V_per_m2": -3.06, "asymmetry": 0.9, "Vzz_axis": "towards a neighbouring O", "isotope": "51V", "quadrupole_coupling_size_MHz": 3.85, "highest_NQR_line_MHz": 0.752}, "V2": {"Vzz_1e21_V_per_m2": 7.85, "asymmetry": 0.98, "isotope": "51V", "quadrupole_coupling_size_MHz": 9.87, "highest_NQR_line_MHz": 1.9}, "V3": {"Vzz_1e21_V_per_m2": -6.27, "asymmetry": 0.46, "Vzz_axis": "towards a neighbouring O", "isotope": "51V", "quadrupole_coupling_size_MHz": 7.89, "highest_NQR_line_MHz": 1.65}, "V4": {"Vzz_1e21_V_per_m2": -3.49, "asymmetry": 0.93, "Vzz_axis": "towards a neighbouring O", "isotope": "51V", "quadrupole_coupling_size_MHz": 4.39, "highest_NQR_line_MHz": 0.852}, "Si1": {"Vzz_1e21_V_per_m2": -1.15, "asymmetry": 0.99}, "Si2": {"Vzz_1e21_V_per_m2": 2.53, "asymmetry": 0.85}, "Si3": {"Vzz_1e21_V_per_m2": -2.42, "asymmetry": 0.95}, "Si4": {"Vzz_1e21_V_per_m2": -1.34, "asymmetry": 0.5}, "O1": {"Vzz_1e21_V_per_m2": -5.18, "asymmetry": 0.71, "isotope": "17O", "quadrupole_coupling_size_MHz": 3.21, "highest_NQR_line_MHz": 0.89}, "O2": {"Vzz_1e21_V_per_m2": 7.51, "asymmetry": 0.36, "isotope": "17O", "quadrupole_coupling_size_MHz": 4.65, "highest_NQR_line_MHz": 1.36}, "O3": {"Vzz_1e21_V_per_m2": 4.49, "asymmetry": 0.7, "isotope": "17O", "quadrupole_coupling_size_MHz": 2.78, "highest_NQR_line_MHz": 0.773}, "O4": {"Vzz_1e21_V_per_m2": 3.9, "asymmetry": 0.53, "isotope": "17O", "quadrupole_coupling_size_MHz": 2.42, "highest_NQR_line_MHz": 0.691}, "O5": {"Vzz_1e21_V_per_m2": -3.11, "asymmetry": 0.64, "isotope": "17O", "quadrupole_coupling_size_MHz": 1.92, "highest_NQR_line_MHz": 0.54}, "O6": {"Vzz_1e21_V_per_m2": -5.62, "asymmetry": 0.61, "isotope": "17O", "quadrupole_coupling_size_MHz": 3.48, "highest_NQR_line_MHz": 0.982}, "O7": {"Vzz_1e21_V_per_m2": -6.74, "asymmetry": 0.36, "isotope": "17O", "quadrupole_coupling_size_MHz": 4.17, "highest_NQR_line_MHz": 1.22}, "O8": {"Vzz_1e21_V_per_m2": 4.38, "asymmetry": 0.92, "isotope": "17O", "quadrupole_coupling_size_MHz": 2.71, "highest_NQR_line_MHz": 0.727}, "O9": {"Vzz_1e21_V_per_m2": 7.61, "asymmetry": 0.18, "isotope": "17O", "quadrupole_coupling_size_MHz": 4.71, "highest_NQR_line_MHz": 1.4}, "O10": {"Vzz_1e21_V_per_m2": 4.57, "asymmetry": 0.69, "isotope": "17O", "quadrupole_coupling_size_MHz": 2.83, "highest_NQR_line_MHz": 0.788}, "O11": {"Vzz_1e21_V_per_m2": 3.59, "asymmetry": 0.14, "isotope": "17O", "quadrupole_coupling_size_MHz": 2.22, "highest_NQR_line_MHz": 0.664}, "O12": {"Vzz_1e21_V_per_m2": 7.81, "asymmetry": 0.38, "isotope": "17O", "quadrupole_coupling_size_MHz": 4.83, "highest_NQR_line_MHz": 1.41}, "O13": {"Vzz_1e21_V_per_m2": 4.48, "asymmetry": 0.85, "isotope": "17O", "quadrupole_coupling_size_MHz": 2.77, "highest_NQR_line_MHz": 0.751}}}, "ground_state": {"method": "r²SCAN+U", "program": "dft", "energy_above_hull_meV_per_atom": 78, "magnetic_order": "antiferromagnetic"}, "notes_on_the_results": {"notes": ["By Löwdin's projections, V2's d orbitals hold 3.21 electrons, and dxy + dx²−y² − (dxz + dyz)/2 − dz² is +0.39, with z along the axis of Vzz; V3's d orbitals hold 3.24 electrons, and dxy + dx²−y² − (dxz + dyz)/2 − dz² is −0.52, with z along the axis of Vzz; V4's d orbitals hold 3.50 electrons, and dxy + dx²−y² − (dxz + dyz)/2 − dz² is −0.05, with z along the axis of Vzz. These counts move charge from anions to cations, so they compare only between sites with like neighbours, and to about 0.03 electron. A positive imbalance makes Vzz more positive, but uneven p orbitals, which aren't counted, often outweigh it.", "Where the asymmetry is near 1, Vzz's sign and axis say little.", "The remaining notes are on the crystal's structure and ground state.", "The electrons with a U may settle in several states, and this is the lowest that a search found in this cell."]}, "run_times": {"this_property": ["r²SCAN+U single point with electric field gradients (84 atoms, 112 k-points, spin-polarised): 7.0 min on 32 vCPUs (AMD EPYC).", "r²SCAN+U single point (84 atoms, 112 k-points, spin-polarised): 16 min on 32 vCPUs (AMD EPYC).", "Together these used 12 vCPU-hours."]}}